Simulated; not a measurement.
{"formula": "NH3SO3", "space_group": "Pbca", "property": "band gap", "method": {"name": "HSE06, without phonons or spin–orbit coupling, but for the values that name the coupling", "program": "dft", "known_error": "In our tests on crystals of molecules or rare-gas atoms, HSE06's gap was 2 to 4.6 eV narrower than our G₀W₀'s and 3.8 narrower than one measured band gap, though 0.3 above one edge of absorption."}, "notes": ["Coordinates of k are in the reciprocal axes of the conventional cell."], "caution": "The crystal's structure or ground state is in some doubt; see the notes after the results.", "values": {"band_gap_eV": 7.74, "gap_type": "direct", "valence_top_at": "Γ", "conduction_bottom_at": "Γ", "least_direct_gap_eV": 7.74, "band_gap_with_spin_orbit_eV": 7.74}, "structure": {"cell": {"a": 7.962, "b": 9.199, "c": 7.926}, "sites": [["N", "8c", 0.2384, 0.0785, 0.0384], ["H", "8c", 0.145, 0.5724, 0.0953], ["H", "8c", 0.1948, 0.5251, 0.5142], ["H", "8c", 0.2507, 0.6334, 0.9255], ["S", "8c", 0.0905, 0.1713, 0.1677], ["O", "8c", 0.0531, 0.6794, 0.4435], ["O", "8c", 0.0713, 0.0736, 0.3092], ["O", "8c", 0.1737, 0.1929, 0.7028]], "relaxed_in": "r²SCAN+rVV10", "starting_structure": "a calculated one from the Materials Project"}, "ground_state": {"method": "r²SCAN+rVV10", "program": "dft", "energy_above_hull_meV_per_atom": 23, "band_gap_eV": 6.37, "magnetic_order": "none"}, "notes_on_the_results": {"notes": ["The valence bands are as high at the zone-boundary point k = (0.5, 0, 0), to within 0.01 eV.", "Spin–orbit coupling doesn't change the gap in r²SCAN on this structure, and so is taken not to change HSE06's.", "The remaining notes are on the crystal's structure and ground state.", "Learned potentials relaxed some other structures of this formula and put them higher, and DFT didn't calculate them, so one may still be lower."]}, "run_times": {"this_property": ["HSE06 single point with band energies (64 atoms, 8 k-points, bands at 5 k-points): 22 s on 16 vCPUs (AMD EPYC).", "r²SCAN single point, 2 runs (64 atoms): 14 s (3×3×3 k-mesh) and 19 s (72 k-points) on 16 vCPUs.", "r²SCAN single point with band energies, 2 runs (64 atoms, 3×3×3 k-mesh): 13 s (bands at 19 k-points) and 16 s (bands at 42 k-points) on 16 vCPUs (AMD EPYC).", "r²SCAN+SOC single point with band energies (64 atoms, 3×3×3 k-mesh, with a search for the band edges over many further k-points): 31 s on 16 vCPUs (Intel Xeon).", "Together these used 31 vCPU-minutes.", "Of these, the runs added for a study of the band edges with spin–orbit coupling (methods run: r²SCAN, r²SCAN+SOC) used 25 vCPU-minutes.", "A calculation may also rest on runs that weren't added for it."]}}